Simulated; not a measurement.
{"formula": "Ca3Ir2Ga3", "space_group": "Pnma", "property": "plasma frequency and Fermi velocity", "method": {"name": "r²SCAN", "program": "The DFT code and BoltzTraP2 26.3.1", "known_error": "In our tests on 28 metals, its plasma frequencies missed the measured ones by 13% in the median and were mostly too high, most of all in the magnets Fe and FeSn, at 1.7 and 2.6 times the measured."}, "notes": ["BoltzTraP2 interpolated the bands from 2580 irreducible k-points. The sums over the Fermi surface are at 300 K, without spin–orbit coupling. The plasma frequency is Drude's, unscreened. All electrons are taken to have one mean free path λ, which isn't calculated. Correlations that make electrons heavier are left out."], "values": {"plasma_frequency_eV": 1.84, "rms_fermi_velocity_1e5_m_per_s": 2.48, "resistivity_times_mean_free_path_1e-16_ohm_m2": 39.1, "lowest_plasma_frequency_eV": 1.21, "highest_plasma_frequency_eV": 2.12, "resistivity_times_mean_free_path_along_best_axis_1e-16_ohm_m2": 30.2, "resistivity_times_mean_free_path_along_worst_axis_1e-16_ohm_m2": 76.9}, "structure": {"cell": {"a": 8.098, "b": 14.77, "c": 5.813}, "sites": [["Ca", "4c", 0.201, 0.25, 0.1199], ["Ca", "8d", 0.0488, 0.1075, 0.6131], ["Ir", "8d", 0.1081, 0.5975, 0.8955], ["Ga", "4c", 0.3587, 0.25, 0.5716], ["Ga", "8d", 0.1788, 0.0397, 0.1295]], "relaxed_in": "r²SCAN", "starting_structure": "a calculated one from the Materials Project"}, "ground_state": {"method": "r²SCAN", "program": "dft", "energy_above_hull_meV_per_atom": 0, "magnetic_order": "none"}, "notes_on_the_results": {"notes": ["The plasma frequency is 2.12 eV along a, 2.04 along b and 1.21 along c, with a root mean square of 1.84. On their own k-mesh, these sums have 0.46 states per eV and atom at the Fermi level.", "The resistivity times λ is 30.2 × 10⁻¹⁶ Ω m² along a, 32.7 along b and 76.9 along c, with a harmonic mean of 39.1."]}, "run_times": {"this_property": ["r²SCAN single point with band energies, 15 runs (32 atoms, 72 k-points): from 37 s (bands at 30 k-points) to 5.0 min (bands at 480 k-points) on 16 vCPUs (AMD EPYC), summing to 49 min.", "BoltzTraP2, band interpolation and Boltzmann transport, 6 runs (32 atoms, 12 bands): from 3 s (162 irreducible k-points) to 41 s (2,580 irreducible k-points) on 4 vCPUs (AMD EPYC), summing to 66 s.", "Together these used 13 vCPU-hours."]}}